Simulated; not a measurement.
{"formula": "Cu3In3SiSe8", "space_group": "P-4", "property": "surface energy and band edges", "of": {"face": "(1 0 1)", "terminations": ["half a plane of Cu, with Se at 0.61 Å beneath it as cut", "half a plane of Cu, with Se at 0.45 Å beneath it as cut"]}, "method": {"name": "r²SCAN+rVV10 on a slab", "program": "dft"}, "notes": ["The cut leaves half of one plane on each side, and a face that ends in a whole plane can have very different values.", "The cut breaks 5.6 Cu–Se (2.40 to 2.42 Å) and 2.8 In–Se (2.61 Å) bonds per nm², for the two new faces together.", "The slab's two sides differ, so its energy and stress are their means, and any pair of numbers is in the order of the terminations.", "The slab is bare and stoichiometric. A learned potential (PET-OMat) chose its cut.", "The remaining notes are on the crystal's structure and ground state.", "r²SCAN+rVV10 puts Cu's and Ag's filled d levels too high, so such a compound's gap is typically 0.6 to 1.1 eV too narrow, and can close."], "caution": "Some of these results are doubtful; see the notes after them.", "values": {"mean_surface_energy_J_per_m2": null, "ionisation_energy_eV": null, "electron_affinity_eV": null}, "structure": {"cell": {"a": 5.76, "c": 10.985}, "sites": [["Cu", "1a", 0, 0, 0], ["Cu", "2g", 0, 0.5, 0.2668], ["In", "1c", 0.5, 0.5, 0], ["In", "2g", 0, 0.5, 0.7353], ["Si", "1b", 0, 0, 0.5], ["Se", "4h", 0.2211, 0.2524, 0.1327], ["Se", "4h", 0.2316, 0.7394, 0.3986]], "relaxed_in": "r²SCAN+rVV10", "starting_structure": "a calculated one from the Materials Project", "slab": {"atoms": 120, "thickness_A": 20.4, "surface_cell": {"a": 11.52, "b": 12.4, "gamma": 90.0}}}, "ground_state": {"method": "r²SCAN+rVV10", "program": "dft", "energy_above_hull_meV_per_atom": 6, "magnetic_order": "none"}, "notes_on_the_results": {"notes": ["As cut, the slab has an electric field inside, from a polar cut or from charge that passes between its sides, and it wasn't relaxed. Another termination of this face needn't have one. Such a field tilts a slab's levels, and makes its energy depend on its thickness. So its figures are unreliable, and none is given as a value."], "on_the_method": {"known_error": "None applies, since it gives no value."}}, "run_times": {"this_property": ["The learned potential PET-OMat, first guess at the structure, which DFT may not use (15 atoms): 12 s on 4 vCPUs (AMD EPYC).", "The learned potential PET-OMat, screening and relaxations of candidate slabs, 4 runs (at most 128 atoms): from 2.0 min (1 face) to 11 min (13 faces) on 16 vCPUs, summing to 20 min.", "r²SCAN+rVV10 single point, 28 runs: from 27 s (45 atoms, 4 k-points, cell with vacuum) to 22 min (120 atoms, 25 k-points, cell with vacuum) on 16 vCPUs, summing to 2.0 h.", "r²SCAN+rVV10 single point, 3 runs (15 atoms): from 71 s (108 k-points) to 87 s (90 k-points) on 4 vCPUs (Intel Xeon), summing to 4.1 min.", "r²SCAN+rVV10 relaxation in a fixed cell, 10 runs (cell with vacuum): from 83 s (45 atoms, 8 k-points, 5 steps) to 9.8 min (75 atoms, 21 k-points, 6 steps) on 16 vCPUs, summing to 52 min.", "r²SCAN+rVV10 single point with band energies, 4 runs (cell with vacuum): from 3.9 min (90 atoms, 10 k-points, bands at 13 k-points) to 14 min (75 atoms, 40 k-points, bands at 22 k-points) on 16 vCPUs, summing to 39 min.", "r²SCAN+rVV10 single point with band energies (15 atoms, 75 k-points, bands at 1 k-point): 32 s on 4 vCPUs (Intel Xeon).", "HSE06 single point, 5 runs: from 72 s (15 atoms, 75 k-points) to 19 min (45 atoms, 8 k-points, cell with vacuum) on 16 vCPUs, summing to 40 min.", "Together these used 72 vCPU-hours.", "These runs were for 6 cuts of its faces together."]}}